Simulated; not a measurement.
{"formula": "La7AuBr12", "space_group": "P-1", "property": "magnetic ground state among collinear orders", "method": {"name": "r²SCAN+rVV10", "program": "dft", "known_error": "On insulators without a U in our tests, it told rightly whether a magnet has a net moment or is an antiferromagnet in 124 of 135, missed measured ordered moments by 0.4 μB on average, and gave an order to 9 of 22 that really have none. Its competing phases and elements may have used any of our builds. Put on one zero, their energies agreed within 0.13 meV per atom in nine of ten, but about one magnetic run in fifty ended in another state."}, "notes": ["The moments are spins alone, and a site's is that within a sphere whose radius is about 0.4 of its atom's shortest bond.", "A label such as La1 counts that element's sites, in the structure's order.", "The values with spin–orbit coupling rest on a further run, with no atom moved and the spins started along c. All the others leave it out."], "caution": "Some of these results are doubtful; see the notes after them.", "structure": {"cell": {"a": 9.567, "b": 9.636, "c": 9.667, "alpha": 108.08, "beta": 109.09, "gamma": 110.2}, "sites": [["La", "1a", 0, 0, 0], ["La", "2i", 0.1515, 0.4461, 0.3751], ["La", "2i", 0.3688, 0.1574, 0.4615], ["La", "2i", 0.4298, 0.3534, 0.1473], ["Au", "1h", 0.5, 0.5, 0.5], ["Br", "2i", 0.0019, 0.912, 0.6657], ["Br", "2i", 0.0913, 0.349, 0.0209], ["Br", "2i", 0.1985, 0.5719, 0.7258], ["Br", "2i", 0.275, 0.802, 0.4253], ["Br", "2i", 0.3459, 0.0075, 0.1199], ["Br", "2i", 0.4368, 0.288, 0.8154]], "relaxed_in": "r²SCAN+rVV10", "starting_structure": "a calculated one from the Alexandria database"}, "values": {"magnetic_order": "antiferromagnetic", "kind_of_order_is_decided_in_this_method": true, "net_moment_μB_per_formula_unit": 0.0, "site_moments_μB": {"La1": [0.31, -0.31], "La4": [0.07, -0.07]}, "with_spin_orbit": {"sizes_of_spin_moments_μB": {"La": {"from": 0.0, "to": 0.3}}}, "without_it_on_the_same_k_points": {"sizes_of_spin_moments_μB": {"La": {"from": 0.0, "to": 0.3}}}, "list_of_orders": [{"order": "the ground state's order (spins opposed in 1/3 of the La–La pairs at 9.62 Å)", "energy_meV_per_magnetic_atom": -37}, {"order": "spins opposed in all of the La–La pairs at 9.62 Å", "energy_meV_per_magnetic_atom": -3.3}, {"order": "parallel spins", "energy_meV_per_magnetic_atom": 0}]}, "ground_state": {"method": "r²SCAN+rVV10", "program": "dft", "energy_above_hull_meV_per_atom": 43}, "notes_on_the_results": {"notes": ["By their coarse meshes of k-points, the list's energies can be several meV off.", "The crystal's relaxation began in space group R-3 with 20 atoms in the primitive cell, and didn't keep that symmetry.", "Spins are parallel out to 9.57 Å, and opposed in all of the La1–La1 pairs at 9.64 Å and in none at 9.67 Å. The spins form alternating (010) layers, 7.9 Å apart.", "No state is clearly lower than this one, of those found from 14 collinear starts. The list's distances and energies, per magnetic atom, are from rougher runs with fewer k-points, on one structure from earlier in the search, far from the final one. With the two compared states relaxed and with the full k-points, this state lies 7.1 meV per magnetic atom below parallel spins. The atoms that count as magnetic here are 1/7 of the La.", "The starting structure's symmetry leaves electrons in a partly filled degenerate level, which this order's lower symmetry splits. Parallel spins weren't found with the same distortion, so the small difference between the two may hold more than a coupling of the spins.", "The ground state's band edges weren't searched for again with spin–orbit coupling, so its gap with that may be too wide.", "In r²SCAN+rVV10, a gap as narrow as this crystal's is often half the real one, or less."]}}